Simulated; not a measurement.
{"formula": "Ba2GaUO6", "space_group": "Fm-3m", "property": "relaxed structure and formation energy", "method": {"name": "r²SCAN+U (U = 1 eV on uranium)", "program": "dft", "known_error": "On oxides and halides of Ce and uranium in our tests, it missed measured formation enthalpies by 0.04 eV per atom on average."}, "notes": ["A learned potential took the relaxation's first steps, and DFT finished it. No distortion of lower symmetry was looked for, except any that an order of spins or orbitals brings, so the crystal may be unstable against one.", "The values with spin–orbit coupling rest on a further run, with no atom moved and the spins started along c. All the others leave it out.", "The hull is built from a list of measured and predicted phases of these elements, in the same method. Most of those were relaxed by a learned potential and then loosely by DFT, which in a few left the potential's cell as it was.", "The energies of the metals with a U, and of O₂, F₂ and Cl₂, each have a shift that is fitted to measured formation enthalpies.", "Our list of phases has no other structure of this formula, so none was compared.", "The moments on uranium are the spins alone, without the orbital moment, which opposes the spin and is usually as large or larger. The real moments on uranium, and their order, may be quite different, or they may vanish.", "Uranium has no stable isotope, so this crystal is radioactive.", "Its gap is called direct or indirect in the zone of the magnetic cell, which is twice as large as the crystal's primitive cell and folds its bands.", "The formation energy isn't corrected for spin–orbit coupling.", "In our tests on UO₂, CeO₂ and CeF₃, the gap in r²SCAN+U was about 1 to 3 eV too narrow (against the measured gaps in Chen and Kaltsoyannis, J. Phys. Chem. C 126, 11426, 2022; Lukens et al., Chemical Science, 2023; and Itoh et al., Journal of Luminescence, 2009).", "With spin–orbit coupling a gap in r²SCAN+U is usually too narrow, so it needn't be nearer the real one than the gap without.", "r²SCAN+U can choose the wrong magnetic order, or give one to a crystal that really has none."], "caution": "Some of these results are doubtful; see the notes after them.", "structure": {"cell": {"a": 8.33}, "sites": [["Ba", "8c", 0.25, 0.25, 0.25], ["Ga", "4a", 0, 0, 0], ["U", "4b", 0.5, 0.5, 0.5], ["O", "24e", 0.2421, 0, 0]], "relaxed_in": "r²SCAN+U (U = 1 eV on uranium)", "before_relaxation": {"source": "a calculated one from the Alexandria database", "space_group": "Fm-3m", "cell": {"a": 8.414}, "sites": [["Ba", "8c", 0.25, 0.25, 0.25], ["Ga", "4a", 0, 0, 0], ["U", "4b", 0.5, 0.5, 0.5], ["O", "24e", 0.2436, 0, 0]]}}, "values": {"formation_energy_eV_per_atom": -3.153, "energy_above_hull_meV_per_atom": 0, "band_gap_eV": 2.66, "gap_is_direct": false, "least_direct_gap_eV": 2.68, "density_g_per_cm3": 7.8, "volume_Å3_per_atom": 14.45, "magnetic_order": "antiferromagnetic", "kind_of_order_is_decided_in_this_method": true, "net_moment_μB_per_formula_unit": 0.0, "band_gap_with_spin_orbit_eV": 2.46, "dimensions_of_bonding": 3, "is_polar": false, "nearest_neighbours_Å": {"Ga–O": 2.02, "U–O": 2.15, "Ba–O": 2.95}, "neighbours": {"Ba": "12 O at 2.95 Å [BaO₁₂ cuboctahedron]", "Ga": "6 O at 2.02 Å [GaO₆ octahedron]", "U": "6 O at 2.15 Å [UO₆ octahedron]", "O": "1 Ga at 2.02 Å, 1 U at 2.15 Å and 4 Ba at 2.95 Å"}, "shortest_distances_of_other_pairs_Å": {"Ba–Ga": 3.61, "Ba–U": 3.61}, "lowest_mixture_of_other_formulas": [{"formula": "Ba2U2O7", "space_group": "Imma", "share_of_atoms": 0.55, "formation_energy_eV_per_atom": -3.538, "structure_is_from": "the Materials Project"}, {"formula": "Ba3Ga4O9", "space_group": "P-1", "share_of_atoms": 0.32, "formation_energy_eV_per_atom": -2.611, "structure_is_from": "the Materials Project"}, {"formula": "Ba4Ga2O7", "space_group": "P2_1/c", "share_of_atoms": 0.13, "formation_energy_eV_per_atom": -2.738, "structure_is_from": "the Materials Project"}], "energy_above_that_mixture_meV_per_atom": -16}, "notes_on_the_results": {"notes": ["Through its 12 O, Ba shares faces with 6 Ba, 4 Ga and 4 U, and corners with 12 Ba. Through its 6 O, Ga shares faces with 8 Ba, and corners with 6 U. Through its 6 O, U shares faces with 8 Ba, and corners with 6 Ga.", "The formation energy is relative to bcc Ba, α-Ga, uranium's fitted energy and O₂'s fitted energy.", "The relaxed crystal is itself among the listed phases, one from our own calculations.", "Occupations of the f shells' natural orbitals, out of 1 for each spin, with U = 1 eV on uranium: U, majority 1.00, 0.22 × 3, 0.09 × 3 and minority 0.17 × 3, 0.09 × 3, 0.00. These 5f orbitals are found without spin–orbit coupling, which would mix them, so the real states are combinations of them.", "The electrons with a U may settle in several states, and this is the lowest that a search found in this cell."]}, "run_times": {"relaxation_and_ground_state": ["The learned potential PET-OMat, first guess at the structure, which DFT may not use (10 atoms): 11 s on 4 vCPUs (Intel Xeon).", "r²SCAN+U single point, 10 runs: from 9 s (10 atoms, 4×4×4 k-mesh, light settings) to 44 s (10 atoms, 8×8×8 k-mesh, spin-polarised) on 4 vCPUs (Intel Xeon), summing to 3.8 min.", "r²SCAN+U single point (20 atoms, 256 k-points, spin-polarised): 42 s on 16 vCPUs (Intel Xeon).", "r²SCAN+U search for the lowest filling of the orbitals, 2 runs (16 k-points, spin-polarised, light settings): 14 s (20 atoms) and 39 s (10 atoms) on 4 vCPUs (Intel Xeon).", "r²SCAN+U relaxation (10 atoms, 4×4×4 k-mesh, spin-polarised, 5 steps): 61 s on 4 vCPUs (Intel Xeon).", "r²SCAN+U single point with band energies, 3 runs (20 atoms, 256 k-points, spin-polarised): from 41 s (bands at 25 k-points) to 48 s (bands at 40 k-points) on 16 vCPUs (Intel Xeon), summing to 2.2 min.", "r²SCAN+U single point with band energies (20 atoms, 25 k-points, bands at 9 k-points, spin-polarised): 66 s on 4 vCPUs (Intel Xeon).", "r²SCAN+U+SOC single point with band energies, 2 runs (20 atoms, 25 k-points): 81 s (bands at 9 k-points) and 15 min (with a search for the band edges over many further k-points) on 16 vCPUs (Intel Xeon).", "Together these used 5.6 vCPU-hours."]}}